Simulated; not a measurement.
{"material": "AlN with Mg on 25% of the cation sites and Ta on 12.5% of the cation sites, as a (0001) film at -2% biaxial strain", "wanted": "its permittivity, stiffness and piezoelectric constants", "series": ["AlN with 2n Mg on cation sites and n Ta on cation sites, in a cell of 48 formula units, as a film at -2% strain: the number n changes", "AlN with 12 Mg on cation sites and 6 Ta on cation sites, in a cell of 48 formula units, as a film: the strain changes"], "method": "Plane-wave PAW DFT in our DFT code, at 0 K, in a neutral periodic cell of 48 formula units, Al30Mg12Ta6N48, with a smooth cutoff centred at 570 eV (510 in HSE06). Structures were searched with the learned potential PET-MAD, and relaxed on the forces of r²SCAN+rVV10. The cations are in one fixed quasi-random arrangement. The film is a bulk cell with no surfaces, whose plane is held at this strain from the same composition's stress-free wurtzite phase (positive is tensile). Its height is free. Values in r²SCAN, PBEsol and LDA are each relaxed again in that functional, on its own lattice. Gaps are between the last filled and the first empty level on four k-points that include Γ, after a search for lower electronic states, and HSE06's are on the r²SCAN+rVV10 structures. Optical permittivities and Born charges are by perturbation theory, on k-points that our DFT code refines. The ions' harmonic response, the stiffness and the Berry phases are by finite differences on the k-point (¼, ¼, ¼).", "definitions": "Permittivities are relative and at fixed strain, stiffnesses are at fixed field, and piezoelectric constants are the proper ones. All are those of one domain, with no part from moving walls, hopping defects or a change of phase. Axis 3 is c, from a cation to the anion that it bonds along c, and the tensors are averaged about it. d33f = e33/C33 and e31f = e31 − e33·C13/C33 are a clamped film's, kt² = e33²/(e33² + ε₀·ε33·C33), and the sound speed is the longitudinal one at open circuit. Stiffnesses are the slopes of the stress in the strained state, and C13 is that of σ3. The effective polar frequency is that at which one vibration with all the Born charges' strength would give the ions' part of the permittivity. The shifts are means along axis 3, for a field or a strain along it, and linearity is tested only there. Coordinations are Hoppe's effective ones.", "known_errors": ["Mean errors of r²SCAN+rVV10 against measurements at room temperature, with marks that were set beforehand: undoped wurtzites' stiffness, 5% on 15 values (mark 10%); undoped wurtzites' piezoelectric constants, 17% on 6 values (mark 20%); undoped wurtzites' static permittivity, 8% on 5 values (mark 15%); AlScN's stiffness, 5% on 14 values (mark 10%) and 8% on 6 changes with doping (mark 50%); AlScN's piezoelectric constants e, 10% on 11 values (mark 20%) and 22% on 2 changes with doping (mark 50%); AlScN's piezoelectric constants d, 13% on 7 values (mark 30%); d33 in wurtzite alloys other than AlScN, 57% on 4 values (mark 30%), which misses; their gain in d33, 37% on 6 changes with doping (mark 50%); AlN alloys' coupling, 36% on 7 values (mark 30%) and 65% on 2 changes with doping (mark 50%), which misses; AlN alloys' sound speed, 6% on 5 values (mark 7%) and 20% on 3 changes with doping (mark 50%); AlN alloys' static permittivity, 19% on 8 values (mark 20%); wurtzites' optical permittivity, 12% on 11 values (mark 10%) and 37% on 5 changes with doping (mark 50%), which misses.", "For AlN and its alloys alone, the sizes were off by these amounts: static permittivity −35 to +15% (9 values); constants e −13 to +24% (14 values); constants d −22 to +28% (9 values); coupling −4 to +94% (7 values); stiffness −16 to +14% (19 values); optical permittivity −6 to −3% (3 values).", "Most alloys' measured values are films' or resonators', and laboratories differ by up to about half, so that error may not all be the method's. Strained films, GaN's piezoelectric constants and hosts other than AlN, GaN and ZnO weren't checked against measurements.", "Against denser k-meshes, in three alloys, the semilocal permittivities, stiffnesses and e33 moved by 0.2% at most, and the shears' e by under 2%.", "In 8 polar cells VASP, along our DFT code's patterns of shifts, differed on average by 12.6% in the ions' part of ε33, 1.2% in e33 and 0.3% in C33.", "In 12 nitride alloys, the standard deviation between two or three quasi-random arrangements was 0 to 8% in e33, 1 to 12% in d33f and 0 to 5% in ε33."], "phases": {"wurtzite": {"static_permittivity_33": {"r²SCAN+rVV10": 10.53, "r²SCAN": 10.54, "PBEsol": 11.35, "LDA": 11.19}, "static_permittivity_11": {"r²SCAN+rVV10": 8.66, "r²SCAN": 8.67, "PBEsol": 9.3, "LDA": 9.12}, "optical_permittivity_33": {"r²SCAN+rVV10": 5.09, "r²SCAN": 5.06, "PBEsol": 5.6, "LDA": 5.55}, "optical_permittivity_11": {"r²SCAN+rVV10": 4.74, "r²SCAN": 4.71, "PBEsol": 5.19, "LDA": 5.12}, "e33_C_per_m2": {"r²SCAN+rVV10": 1.5, "r²SCAN": 1.41, "PBEsol": 1.56, "LDA": 1.7}, "e31_C_per_m2": {"r²SCAN+rVV10": -0.66, "r²SCAN": -0.64, "PBEsol": -0.68, "LDA": -0.7}, "e15_C_per_m2": {"r²SCAN+rVV10": -0.43, "r²SCAN": -0.41, "PBEsol": -0.45, "LDA": -0.48}, "d33f_pm_per_V": {"r²SCAN+rVV10": 5.21, "r²SCAN": 4.92, "PBEsol": 5.92, "LDA": 6.21}, "e31f_C_per_m2": {"r²SCAN+rVV10": -1.25, "r²SCAN": -1.18, "PBEsol": -1.34, "LDA": -1.43}, "thickness_coupling_kt2_percent": {"r²SCAN+rVV10": 7.7, "r²SCAN": 6.9, "PBEsol": 8.4, "LDA": 9.6}, "C33_GPa": {"r²SCAN+rVV10": 287, "r²SCAN": 287, "PBEsol": 263, "LDA": 273}, "C11_GPa": {"r²SCAN+rVV10": 332, "r²SCAN": 331, "PBEsol": 306, "LDA": 320}, "C12_GPa": {"r²SCAN+rVV10": 150, "r²SCAN": 147, "PBEsol": 143, "LDA": 152}, "C13_GPa": {"r²SCAN+rVV10": 114, "r²SCAN": 111, "PBEsol": 111, "LDA": 119}, "C44_GPa": {"r²SCAN+rVV10": 84, "r²SCAN": 84, "PBEsol": 75, "LDA": 78}, "sound_speed_along_c_km_per_s": {"r²SCAN+rVV10": 8.34, "r²SCAN": 8.33, "PBEsol": 8.05, "LDA": 8.15}, "gap_eV": {"r²SCAN+rVV10": 1.81, "r²SCAN": 1.81, "PBEsol": 1.52, "LDA": 1.5, "HSE06": 2.65}, "lattice_constants_A": {"r²SCAN+rVV10": [3.153, 5.14], "r²SCAN": [3.157, 5.151], "PBEsol": [3.162, 5.149], "LDA": [3.137, 5.101]}, "what_explains_them_in_r²SCAN+rVV10": {"c_over_a": 1.63, "mean_u": 0.3788, "least_and_most_buckling_of_a_column_A": [0.46, 0.75], "volume_per_cation_site_A3": 22.13, "density_g_per_cm3": 4.47, "by_element": {"Al": {"coordination": 3.9, "bond_A": 1.882, "bader_charge_e": 2.5, "born_charge_11_33_e": [2.62, 2.69], "shift_against_N_pm_per_MV_per_cm": 0.23, "shift_against_N_pm_per_percent_of_strain": 0.77}, "Ta": {"coordination": 3.9, "bond_A": 1.937, "bader_charge_e": 2.5, "born_charge_11_33_e": [3.81, 4.4], "shift_against_N_pm_per_MV_per_cm": 0.25, "shift_against_N_pm_per_percent_of_strain": 1.74}, "Mg": {"coordination": 3.9, "bond_A": 2.024, "bader_charge_e": 1.69, "born_charge_11_33_e": [1.82, 2.02], "shift_against_N_pm_per_MV_per_cm": 0.26, "shift_against_N_pm_per_percent_of_strain": 1.17}, "N": {"coordination": 3.8, "bond_A": 1.917, "bader_charge_e": -2.3, "born_charge_11_33_e": [-2.57, -2.74]}}, "mean_stress_in_the_plane_GPa": -7.2, "effective_polar_frequency_11_33_per_cm": [632, 568], "ions'_part_of_the_permittivity_33": {"linear": 5.45, "between fields of ±1 MV/cm": 5.44}, "with_the_ions_clamped": {"e33_C_per_m2": -0.57, "C33_GPa": 438}, "ions'_part_of_e33_C_per_m2": {"linear": 2.07, "between strains of ±0.5%": 2.07}}}}, "changes": {"from": "AlN with Mg on 25% of the cation sites and Ta on 12.5% of the cation sites, as a (0001) film at 0% biaxial strain", "the wurtzite phase's static permittivity along c": {"r²SCAN+rVV10": -0.67, "r²SCAN": -0.64, "PBEsol": -0.77, "LDA": -0.78, "methods_agree_on_the_sign": "yes"}, "the wurtzite phase's e33, in C/m²": {"r²SCAN+rVV10": -0.55, "r²SCAN": -0.55, "PBEsol": -0.59, "LDA": -0.61, "methods_agree_on_the_sign": "yes"}, "the wurtzite phase's d33 with its plane clamped, in pm/V": {"r²SCAN+rVV10": -3.61, "r²SCAN": -3.42, "PBEsol": -4.36, "LDA": -4.51, "methods_agree_on_the_sign": "yes"}, "the wurtzite phase's thickness coupling kt², in %": {"r²SCAN+rVV10": -7.7, "r²SCAN": -7.3, "PBEsol": -8.7, "LDA": -9.4, "methods_agree_on_the_sign": "yes"}, "the wurtzite phase's C33, in GPa": {"r²SCAN+rVV10": 54, "r²SCAN": 53, "PBEsol": 53, "LDA": 57, "methods_agree_on_the_sign": "yes"}}, "r²SCAN+rVV10_structure_of_the_wurtzite_phase": {"cell_A": [[9.46, 0.0, 0.0], [0.0, 10.923, 0.0], [0.0, 0.0, 10.28]], "fractional_positions": {"Al": "0.9969 0.0020 0.9867; 0.1665 0.2505 0.9917; 0.9916 0.0024 0.5051; 0.1651 0.2561 0.4998; 0.9919 0.1675 0.7533; 0.1564 0.4202 0.7571; 0.9967 0.6630 0.2503; 0.1681 0.9242 0.2486; 0.9955 0.4898 0.5039; 0.9862 0.6618 0.7491; 0.1586 0.9256 0.7591; 0.3384 0.1666 0.2585; 0.5057 0.4085 0.2539; 0.5052 0.2508 0.4910; 0.3361 0.4894 0.9984; 0.5110 0.7517 0.9895; 0.5045 0.9282 0.2594; 0.5059 0.9167 0.7566; 0.8261 0.2503 0.9864; 0.6637 0.1621 0.2541; 0.6665 0.0001 0.5005; 0.8285 0.2519 0.5048; 0.6716 0.1627 0.7506; 0.8305 0.4167 0.7504; 0.6658 0.4963 0.9916; 0.8292 0.9201 0.2554; 0.6736 0.4929 0.5047; 0.8297 0.7540 0.5037; 0.6729 0.6625 0.7572; 0.8318 0.9187 0.7523", "Ta": "0.9989 0.1663 0.2443; 0.1635 0.7520 0.4905; 0.3328 0.1661 0.7430; 0.3327 0.6658 0.2366; 0.3260 0.6696 0.7672; 0.6743 0.6653 0.2445", "Mg": "0.1621 0.4166 0.2531; 0.9984 0.5005 0.9983; 0.1547 0.7581 0.0005; 0.3371 0.9988 0.0027; 0.5062 0.2507 0.0028; 0.3390 0.0030 0.4929; 0.5079 0.4164 0.7562; 0.3357 0.4886 0.5017; 0.5103 0.7502 0.5054; 0.6697 0.0004 0.9980; 0.8368 0.4161 0.2512; 0.8436 0.7521 0.9876", "N": "0.9983 0.9960 0.1874; 0.1714 0.2374 0.1801; 0.9981 0.1656 0.4378; 0.1546 0.4133 0.4492; 0.9989 0.0047 0.6862; 0.1572 0.2525 0.6883; 0.9996 0.1711 0.9393; 0.1766 0.4098 0.9372; 0.9999 0.5121 0.1936; 0.1600 0.7564 0.2078; 0.9934 0.6654 0.4436; 0.1496 0.9182 0.4347; 0.9968 0.4992 0.6883; 0.1604 0.7589 0.6815; 0.0091 0.6640 0.9185; 0.1588 0.9274 0.9351; 0.3343 0.0010 0.2089; 0.5014 0.2457 0.2054; 0.3296 0.1817 0.4426; 0.5160 0.4141 0.4367; 0.3323 0.9924 0.6968; 0.5054 0.2404 0.6786; 0.3269 0.1720 0.9255; 0.5002 0.4245 0.9499; 0.3450 0.4982 0.1893; 0.5035 0.7589 0.1863; 0.3322 0.6680 0.4261; 0.5132 0.9173 0.4369; 0.3197 0.5095 0.7024; 0.4985 0.7439 0.7046; 0.3404 0.6625 0.9576; 0.5011 0.9059 0.9331; 0.6693 0.9999 0.2015; 0.8293 0.2386 0.1800; 0.6721 0.1650 0.4407; 0.8336 0.4115 0.4501; 0.6665 0.9975 0.6860; 0.8338 0.2489 0.6877; 0.6730 0.1694 0.9265; 0.8228 0.4112 0.9328; 0.6588 0.5017 0.1839; 0.8408 0.7565 0.1990; 0.6813 0.6577 0.4320; 0.8353 0.9169 0.4417; 0.6773 0.5077 0.6850; 0.8285 0.7531 0.6856; 0.6644 0.6606 0.9409; 0.8435 0.9237 0.9283"}}, "run_times": ["one phase's search with PET-MAD, and its r²SCAN+rVV10 relaxations in our DFT code, 2 runs (96 atoms): 169 to 267 s each on 8 vCPUs (AMD EPYC).", "one phase's r²SCAN+rVV10 relaxations in our DFT code as a clamped film, with starts and steps from PET-MAD (96 atoms): 109 s on 8 vCPUs (Intel Xeon).", "r²SCAN+rVV10 relaxations and responses to fields and strains, for 1 phase, in our DFT code (96 atoms): 1,097 s on 16 vCPUs (AMD EPYC).", "the phases relaxed again in r²SCAN, in our DFT code, with steps from PET-MAD (96 atoms): 97 s on 8 vCPUs (Intel Xeon).", "r²SCAN relaxations and responses to fields and strains, for 1 phase, in our DFT code (96 atoms): 811 s on 16 vCPUs (Intel Xeon).", "the phases relaxed again in PBEsol, in our DFT code, with steps from PET-MAD (96 atoms): 95 s on 8 vCPUs (Intel Xeon).", "PBEsol relaxations and responses to fields and strains, for 1 phase, in our DFT code (96 atoms): 605 s on 16 vCPUs (Intel Xeon).", "the phases relaxed again in LDA, in our DFT code, with steps from PET-MAD (96 atoms): 103 s on 8 vCPUs (Intel Xeon).", "LDA relaxations and responses to fields and strains, for 1 phase, in our DFT code (96 atoms): 472 s on 16 vCPUs (Intel Xeon).", "HSE06 single points in our DFT code, with a search for lower electronic states (96 atoms): 224 s on 16 vCPUs (Intel Xeon)."]}